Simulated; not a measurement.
{"formula": "K2Ge3Cl8", "space_group": "C2/m", "property": "refractive index and optical absorption", "method": {"name": "r²SCAN+rVV10 by independent particles, moved to HSE06's gap, without excitons, local fields, phonons or spin–orbit coupling", "program": "dft", "known_error": "In our tests on 54 crystals with direct gaps over 1.2 eV, it missed the refractive index measured below the gap by 3% on average, while Abbe numbers were about a quarter too high, and absorption near the edge was often only half the measured."}, "notes": ["The onsets share the error of HSE06's gap. In our tests on 31 oxides and halides of Zn, Cd, Ga, In, Ge, Sn or Sb, HSE06's gap was nearly always narrower than the measured one, by 0.55 eV on average.", "Coordinates of k are in the reciprocal axes of the conventional cell.", "The remaining notes are on the crystal's structure and ground state.", "The gap of a halide in r²SCAN+rVV10 is typically 25 to 35% too narrow, by our tests."], "values": {"refractive_index_at_long_wavelengths": 1.94, "electronic_permittivity": 3.75, "refractive_index_at_589_nm": 2.0, "refractive_index_at_589_nm_by_polarisation": {"at 5° from a": 1.98, "along b": 2.0, "nearly perpendicular to the ab plane": 2.03}, "birefringence_at_long_wavelengths": 0.038, "birefringence_at_589_nm": 0.045, "abbe_number": 19, "onset_of_direct_absorption_at_1_per_μm_eV": 4.28, "onset_above_band_gap_eV": 0.37, "onset_of_direct_absorption_at_10_per_μm_eV": 4.44, "direct_absorption_at_589_nm_per_μm": 0, "efficiency_of_an_ideal_solar_cell_0.5_μm_thick_by_direct_absorption_percent": 0.0}, "structure": {"cell": {"a": 14.886, "b": 7.66, "c": 6.876, "beta": 107.78}, "sites": [["K", "4i", 0.262, 0, 0.8218], ["Ge", "2a", 0, 0, 0], ["Ge", "4h", 0, 0.2567, 0.5], ["Cl", "4i", 0.1172, 0, 0.3836], ["Cl", "4i", 0.3957, 0, 0.5557], ["Cl", "8j", 0.1043, 0.2414, 0.8891]], "relaxed_in": "r²SCAN+rVV10", "starting_structure": "a calculated one from the Alexandria database"}, "ground_state": {"method": "r²SCAN+rVV10", "program": "dft", "energy_above_hull_meV_per_atom": 81, "magnetic_order": "none"}, "notes_on_the_results": {"notes": ["Every transition is moved up by 0.65 eV, which makes the least direct gap 4.04 eV, as in HSE06. The band gap in HSE06 is 3.90 eV, and without phonons nothing is absorbed between the two.", "The transition across r²SCAN+rVV10's least direct gap, at the zone-boundary point k = (1, 0, 0), is weak: its Kane energy 2|p|²/m is 0.27 eV, as a mean over polarisations. The first transition at that point whose mean Kane energy is 1 eV or more lies 1.31 eV higher.", "Some polarisation reaches 1 per μm at 4.09 eV, and at 4.37 eV all of them do, a spread of 0.29 eV. The first polarisation lies at 7° from a and the last along b, 90° apart.", "Up to 11 eV, the mean ε₂, smoothed by 0.1 eV, has peaks of 6.3 at 6.2 eV and 6.1 at 7.5 eV."]}, "run_times": {"this_property": ["HSE06 single point with band energies (13 atoms, 16 k-points, bands at 6 k-points): 19 s on 16 vCPUs (Intel Xeon).", "r²SCAN+rVV10 single point with independent-particle optics (13 atoms, 48 k-points, 125 bands, k·p interpolation between the k-points): 52 s on 4 vCPUs (Intel Xeon).", "r²SCAN+rVV10 single point with independent-particle optics (13 atoms, 48 k-points, 1 k-point for the optics, 29 empty bands): 45 s on 4 vCPUs (Intel Xeon).", "Together these used 12 vCPU-minutes."]}}